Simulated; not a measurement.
{"formula": "ScPt2", "space_group": "C2/m", "property": "Bader charges", "method": {"name": "r²SCAN, with Bader's analysis of the density", "program": "our DFT code", "known_error": "In our tests on over 100 crystals, our DFT code's and VASP's mean charges of an element differed by 0.01 e in the median, and by about 0.3 e at most, in perchlorates, where our DFT code's match a calculation with all the electrons."}, "notes": ["Sites are numbered by element in the order of the structure's list, and are given only where an element's atoms differ by 0.05 e or more.", "A Bader charge is not an oxidation state: in a salt it's usually smaller, and in an alloy it also counts how the atoms share the space.", "Our own script averages the atoms' charges, and gives any maximum of the density on a bond between two like atoms of a non-metal or metalloid to those atoms.", "Electrons between the atoms, as in an electride, count as an atom's unless the density has a maximum there.", "The values leave out spin–orbit coupling."], "structure": {"cell": {"a": 8.987, "b": 4.08, "c": 5.584, "beta": 105.59}, "sites": [["Sc", "4i", 0.3539, 0, 0.1971], ["Pt", "2a", 0, 0, 0], ["Pt", "2c", 0, 0, 0.5], ["Pt", "4i", 0.3239, 0, 0.6848]], "relaxed_in": "r²SCAN", "starting_structure": "a calculated one from the Alexandria database"}, "values": {"mean_charges_e": {"Sc": 1.69, "Pt": -0.84}, "charges_of_unlike_sites_e": {"Pt1": -0.86, "Pt2": -0.67, "Pt3": -0.92}, "mean_basin_volumes_Å3": {"Sc": 9.5, "Pt": 19.9}}, "ground_state": {"method": "r²SCAN", "program": "our DFT code", "energy_above_hull_meV_per_atom": 38, "magnetic_order": "none"}, "notes_on_the_results": {"notes": ["The remaining notes are on the crystal's structure and ground state.", "The crystal lies 38 meV per atom above another structure of this formula, one from Alexandria in space group I4_1/amd."]}, "run_times": {"this_property": ["Our DFT code, r²SCAN single point with Bader charges (6 atoms, 972 k-points): 51 s on 4 vCPUs (Intel Xeon)."]}}